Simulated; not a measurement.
{"formula": "NiS", "space_group": "R3m", "property": "electron–phonon coupling and superconductivity", "method": {"name": "An attempt at harmonic phonons and their coupling to the electrons by linear response in r²SCAN, without spin–orbit coupling, and then at the isotropic Eliashberg equations, with an assumed μ* of 0.13, the conventional value (arXiv:cond-mat/9604124), which we take at the phonons' root mean square energy", "program": "dft", "known_error": "In our tests on 39 superconductors it gave 0.3 to 5.5 times the measured transition temperature, and typically 1.3 times, on 20 its λ was typically 1.5 times the value inferred from experiment, and a few metals that hardly superconduct, or don't, got transitions of up to 12 K."}, "notes": ["The remaining notes are on the crystal's structure and ground state.", "A real form can lie above another if it is made at high pressure or temperature. DFT can also misrank two forms, as r²SCAN puts rutile above anatase, and hcp Co above bcc.", "Without a U, r²SCAN can turn an insulating sulfide or selenide with moments into a metal, as r²SCAN did GaV₄S₈ in our tests, though most such metals had no gap in HSE06 either."], "caution": "Some of these results are doubtful; see the notes after them.", "values": {"electron_phonon_coupling_lambda": null, "superconducting_temperature_K": null}, "structure": {"cell": {"a": 9.562, "c": 3.153}, "sites": [["Ni", "9b", 0.0874, 0.9126, 0], ["S", "9b", 0.2213, 0.7787, 0.1419]], "relaxed_in": "r²SCAN", "starting_structure": "a measured one from the Crystallography Open Database"}, "ground_state": {"method": "r²SCAN", "program": "dft", "energy_above_hull_meV_per_atom": 32, "magnetic_order": "antiferromagnetic"}, "notes_on_the_results": {"notes": ["No value is given. The ground state has moments, which a run in PBEsol didn't keep, and this calculation is of the crystal without them.", "The run's numbers follow all the same. They may be far off.", "The DFT code relaxed the crystal again in r²SCAN, where its volume is 1.9% smaller. Linear response gave its harmonic phonons and their coupling to the electrons, on a mesh that stands for a supercell 12 Å wide. The electrons' smearing of 0.4 eV, with which the phonons were calculated, can hide a weak charge-density wave. For the sums over the Fermi surface, the phonons and their coupling were interpolated onto a much denser mesh.", "Coupling: λ = 0.27, with 0.46 states per eV per atom at r²SCAN's Fermi level. The phonons that couple have a logarithmic mean of 23.3 meV and a root mean square of 26.9 meV, so λ⟨ω²⟩ = 196 meV². That product goes inversely as the mass of the atoms that move, so it weighs light atoms most, and compares the strength of scattering only between crystals of like masses. The highest phonon is 49.4 meV.", "Phonons under 23.8 meV give half of λ. By wavevector, the 42% of the zone that couples most strongly gives half. The three lowest of the 18 branches give 30%. By the atoms that move, Ni gives 0.16 and S gives 0.11.", "Transition: the isotropic Eliashberg equations give none down to 0.1 K with an assumed repulsion of μ* = 0.13, or even 0.10.", "The coupling makes the electrons 1 + λ = 1.27 times as heavy, and with that their heat capacity over the temperature is γ = 2.74 mJ/(mol K²) per formula unit. The bands alone give a plasma energy of E = 3.7 eV and a Fermi speed of v = 0.39 × 10⁶ m/s, in the mean over directions. With no isotropic transition, no gap, penetration depth or coherence length is given.", "With an eighth of the points on the mesh for the Fermi surface, λ comes out 2% lower. The full mesh's density of states is within 3% of the converged one. The phonons' own mesh wasn't refined.", "The remaining notes are on the crystal's structure and ground state.", "The crystal lies 32 meV per atom above another structure of this formula, a measured one (COD 9009240) in space group P6_3/mmc.", "DFT often gives a metal weak moments that the real one lacks, so this one's may not be real."]}, "run_times": {"this_property": ["r²SCAN single point, 2 runs (6 atoms): 5 s (112 k-points) and 13 s (1,280 k-points) on 4 vCPUs (AMD EPYC).", "r²SCAN relaxation (6 atoms, 540 k-points, 6 steps): 13 s on 4 vCPUs (AMD EPYC).", "r²SCAN DFPT electron–phonon coupling with its ground state, Boltzmann resistivity and Eliashberg equations (6 atoms, 432 k-points, 16-point q-mesh, 5,488-point fine k- and q-mesh): 15 min on 60 vCPUs (Intel Xeon).", "Together these used 15 vCPU-hours."]}}